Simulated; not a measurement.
{"formula": "Co3NiSi8", "space_group": "Pm-3m", "property": "Bader charges", "method": {"name": "r²SCAN, with Bader's analysis of the density", "program": "our DFT code", "known_error": "In our tests on over 100 crystals, our DFT code's and VASP's mean charges of an element differed by 0.01 e in the median, and by about 0.3 e at most, in perchlorates, where our DFT code's match a calculation with all the electrons."}, "notes": ["A Bader charge is not an oxidation state: in a salt it's usually smaller, and in an alloy it also counts how the atoms share the space.", "Our own script averages the atoms' charges, and gives any maximum of the density on a bond between two like atoms of a non-metal or metalloid to those atoms.", "Electrons between the atoms, as in an electride, count as an atom's unless the density has a maximum there."], "values": {"mean_charges_e": {"Co": -1.13, "Ni": -1.12, "Si": 0.56}, "mean_basin_volumes_Å3": {"Co": 13.3, "Ni": 13.6, "Si": 12.2}}, "structure": {"cell": {"a": 5.324}, "sites": [["Co", "3c", 0, 0.5, 0.5], ["Ni", "1a", 0, 0, 0], ["Si", "8g", 0.2521, 0.2521, 0.2521]], "relaxed_in": "r²SCAN", "starting_structure": "an ordered model of a disordered alloy, made by putting other elements into a structure from the Materials Project or the Crystallography Open Database and relaxing it with the learned potential PET-OMat"}, "ground_state": {"method": "r²SCAN", "program": "our DFT code", "energy_above_hull_meV_per_atom": 0, "magnetic_order": "none"}, "run_times": {"this_property": ["Our DFT code, r²SCAN single point with Bader charges (12 atoms, 686 k-points): 47 s on 4 vCPUs (AMD EPYC)."]}}